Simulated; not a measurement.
{"formula": "Ag7Hf6F31", "space_group": "R-3", "property": "band gap under pressure", "method": {"name": "r²SCAN, from cells of slightly less and more volume with the shape and atoms relaxed, at 0 K", "program": "dft", "known_error": "In our tests of r²SCAN on nine mostly stiff crystals without moments, the gap's dE/d ln V was on average 1.0 eV from the measured one and its dE/dP 7 meV per GPa, though a soft crystal's error per GPa can be many times that."}, "notes": ["The slopes leave out spin–orbit coupling, which can change them.", "The remaining notes are on the crystal's structure and ground state.", "r²SCAN puts Cu's and Ag's filled d levels too high, so such a compound's gap is typically 1 to 2 eV too narrow, and can close."], "caution": "Some of these results are doubtful; see the notes after them.", "structure": {"cell": {"a": 13.888, "c": 9.76}, "sites": [["Ag", "3a", 0, 0, 0], ["Ag", "18f", 0.0299, 0.4462, 0.656], ["Hf", "18f", 0.0545, 0.8664, 0.3303], ["F", "3b", 0, 0, 0.5], ["F", "18f", 0.0229, 0.448, 0.9266], ["F", "18f", 0.0364, 0.9113, 0.7151], ["F", "18f", 0.0417, 0.4289, 0.4022], ["F", "18f", 0.0475, 0.2099, 0.4976], ["F", "18f", 0.0547, 0.876, 0.1197]], "relaxed_in": "r²SCAN", "starting_structure": "a calculated one from the Materials Cloud three-dimensional crystals database, as copied in the data set Massive Atomic Diversity"}, "values": {"gap_slope_with_pressure_meV_per_GPa": 5.4, "gap_slope_with_log_volume_eV": -0.49, "least_direct_gap_slope_with_log_volume_eV": -0.43, "hydrostatic_bulk_modulus_GPa": 90.8}, "ground_state": {"method": "r²SCAN", "program": "dft", "energy_above_hull_meV_per_atom": 0, "band_gap_eV": 3.24, "band_gap_with_spin_orbit_eV": 3.15, "magnetic_order": "none"}, "notes_on_the_results": {"notes": ["With 2% less and more volume (steps of 0.02 in ln V), and the shape and atoms relaxed, the pressure changes by +1.91 and −1.73 GPa, which is a bulk modulus of 90.8 GPa. Each 1% of volume changes a by 0.25% and c by 0.49%.", "The r²SCAN gap changes by +9 meV when squeezed and by −10 meV when stretched, so dE/d ln V is −0.49 eV and dE/dP is 5.4 meV per GPa.", "The least direct gap changes by +8 meV when squeezed and by −9 meV when stretched, so its dE/d ln V is −0.43 eV and its dE/dP is 4.8 meV per GPa.", "A slope of under 1 eV in the volume is within the method's error, so even its sign is unsure."]}, "run_times": {"this_property": ["r²SCAN relaxation in a fixed cell, 5 runs (44 atoms, 100 k-points): from 24 s (1 step) to 63 s (5 steps) on 16 vCPUs (AMD EPYC), summing to 3.2 min.", "r²SCAN single point with band energies, 3 runs (44 atoms, 3×3×3 k-mesh, bands at 29 k-points): 16 to 19 s each on 16 vCPUs (AMD EPYC), summing to 54 s.", "Together these used 66 vCPU-minutes."]}}